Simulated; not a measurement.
{"formula": "CaAuGa", "space_group": "Pnma", "property": "orbital make-up of the electronic states", "method": {"name": "r²SCAN, with Löwdin's projections of the states", "program": "our DFT code", "known_error": "In our tests on 61 crystals, our DFT code and VASP agreed within 0.05 eV on a centre and 1 point on a share nine times in ten, but another choice of orbitals often changes a share by 10 to 60% of itself, and typically moves a centre by 0.1 eV, or by 0.3 for an early metal's d and 0.7 for a metal's p."}, "notes": ["Our DFT code projects the states on free atoms' orbitals, made orthogonal by Löwdin's method, and our own script averages over energy, so counts and shares are approximate.", "A shell's centre is the mean energy of the middle 80% of its filled states, over all its element's atoms, and its marks are the means around their 10% and 90% points. Its count includes its share of the bonds, so a formally empty shell has one too.", "Energies are from the Fermi level, and states are counted down to −12 eV, or −17 for Ga 4s and Ga 4p. A shell may have gaps between its marks, so its centre is a mean and needn't be a level. Weight in a distant band can pull a mark far out, and the centre too.", "Densities of states are of both spins, and are converged to about 5%, except beside narrow peaks and in dips. Those at the Fermi level are averaged over about 0.1 eV, so beside a steep edge they take in its tail.", "The rest of the states lies in shells that aren't named, such as most elements' outer s, or in no orbital, as between the atoms. Most metals' empty p shells aren't projected on, so their neighbours' counts and shares take in part of that weight.", "The empty d shell of Ca is projected on for the shares, and not for the counts.", "The d shell of Ca is wide enough to take in part of the neighbours' states, so its weight at the Fermi level can be too high.", "These states are calculated without spin–orbit coupling, which would split Au 5d.", "The remaining notes are on the crystal's structure and ground state.", "A real form can lie above another if it is made at high pressure or temperature. DFT can also misrank two forms, as r²SCAN puts rutile above anatase, and hcp Co above bcc."], "caution": "The crystal's structure or ground state is in some doubt; see the notes after the results.", "structure": {"cell": {"a": 7.298, "b": 4.548, "c": 7.666}, "sites": [["Ca", "4c", 0.0062, 0.25, 0.1994], ["Au", "4c", 0.2956, 0.25, 0.907], ["Ga", "4c", 0.1802, 0.25, 0.5802]], "relaxed_in": "r²SCAN", "starting_structure": "a measured one from the Crystallography Open Database"}, "values": {"filled_shells": {"Au 5d": {"electrons_per_atom": 9.6, "centre_eV": -5.0, "lower_mark_eV": -5.8, "upper_mark_eV": -4.1}, "Ga 4s": {"electrons_per_atom": 1.5, "centre_eV": -6.23, "lower_mark_eV": -8.5, "upper_mark_eV": -1.9}, "Ga 4p": {"electrons_per_atom": 2.8, "centre_eV": -2.46, "lower_mark_eV": -5.7, "upper_mark_eV": -0.3}}, "states_at_the_fermi_level_per_eV_per_atom": 0.41, "mean_states_per_eV_per_atom_in_ranges_from_the_fermi_level": {"−1.5 to 0 eV": 0.45, "−0.3 to 0 eV": 0.46, "0 to 0.3 eV": 0.44, "0 to 1.5 eV": 0.36}, "shares_at_the_fermi_level_percent": {"Ga 4p": 51, "Ca 3d": 27, "Au 5d": 6, "Ga 4s": 4, "the rest": 12}, "states_at_the_fermi_level_per_eV_per_atom_of_its_element": {"Ca 3d": 0.33, "Au 5d": 0.076, "Ga 4s": 0.045, "Ga 4p": 0.62}}, "ground_state": {"method": "r²SCAN", "program": "our DFT code", "energy_above_hull_meV_per_atom": 7, "magnetic_order": "none"}, "notes_on_the_results": {"notes": ["Within 1.5 eV of the Fermi level the density of states, per eV and atom and averaged over about 0.1 eV, is highest (0.58) at −0.70 eV. It stays above half of that from −1.38 to +1.08 eV. Within 1.5 eV of the Fermi level it is lowest (0.25) at +1.25 eV.", "The remaining notes are on the crystal's structure and ground state.", "The crystal lies 7 meV per atom above another structure of this formula, one built by analogy with a form of AcAuGa, in space group Imm2."]}, "run_times": {"this_property": ["Our DFT code, r²SCAN single point with density of states, 2 runs (12 atoms, 200 k-points, 1,215-point k-mesh for the density of states): 28 to 30 s each on 16 vCPUs (AMD EPYC).", "Of these, the runs added for the analysis of the shells (methods run: r²SCAN) used 8.0 vCPU-minutes.", "Of these, the runs added for the analysis of the Fermi level (methods run: r²SCAN) used 7.5 vCPU-minutes.", "A calculation may also rest on runs that weren't added for it."]}}